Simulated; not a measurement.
{"formula": "BaCa3Pd", "space_group": "Pm-3m", "property": "plasma frequency and Fermi velocity", "method": {"name": "r²SCAN", "program": "The DFT code and BoltzTraP2 26.3.1", "known_error": "In our tests on 28 metals, its plasma frequencies missed the measured ones by 13% in the median and were mostly too high, most of all in the magnets Fe and FeSn, at 1.7 and 2.6 times the measured."}, "notes": ["BoltzTraP2 interpolated the bands from 110 irreducible k-points. The sums over the Fermi surface are at 300 K, without spin–orbit coupling. The plasma frequency is Drude's, unscreened. All electrons are taken to have one mean free path λ, which isn't calculated. Correlations that make electrons heavier are left out.", "These are the figures of the magnetic order that is given, and can change much with that order.", "The remaining notes are on the crystal's structure and ground state.", "r²SCAN can give a metal moments that are too large, or that the real one lacks, and can choose the wrong order."], "values": {"plasma_frequency_eV": 2.83, "rms_fermi_velocity_1e5_m_per_s": 4.03, "resistivity_times_mean_free_path_1e-16_ohm_m2": 27.2, "spin_polarisation_of_current_percent": -14}, "structure": {"cell": {"a": 5.804}, "sites": [["Ba", "1a", 0, 0, 0], ["Ca", "3c", 0, 0.5, 0.5], ["Pd", "1b", 0.5, 0.5, 0.5]], "relaxed_in": "r²SCAN", "starting_structure": "a calculated one from the Alexandria database"}, "ground_state": {"method": "r²SCAN", "program": "dft", "energy_above_hull_meV_per_atom": 21, "magnetic_order": "ferromagnetic"}, "notes_on_the_results": {"notes": ["The mean plasma frequency is 1.86 eV for the majority spin and 2.14 eV for the minority spin, which add in squares. In these sums the two spins have 0.19 and 0.55 states per eV and atom, with root-mean-square velocities of 5.21 and 3.53 × 10⁵ m/s. With one relaxation time, the current's spin polarisation is 14%, in favour of the minority spin."]}, "run_times": {"this_property": ["r²SCAN single point with band energies, 2 runs (5 atoms, 500 k-points, spin-polarised): 19 s (bands at 28 k-points) and 28 s (bands at 55 k-points) on 4 vCPUs (AMD EPYC).", "r²SCAN single point with band energies, 3 runs (5 atoms, 500 k-points, spin-polarised): from 12 s (bands at 110 k-points) to 19 s (bands at 320 k-points) on 16 vCPUs (AMD EPYC), summing to 48 s.", "BoltzTraP2, band interpolation and Boltzmann transport, 3 runs (5 atoms): from 4 s (11 bands, 55 irreducible k-points) to 6 s (11 bands, 110 irreducible k-points) on 4 vCPUs (AMD EPYC), summing to 16 s.", "Together these used 17 vCPU-minutes."]}}